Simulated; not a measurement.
{"formula": "C16H11Cl4CsO6", "space_group": "P-1", "property": "orbital make-up of the electronic states", "method": {"name": "r²SCAN+rVV10, with Löwdin's projections of the states", "program": "our DFT code", "known_error": "In our tests on 61 crystals, our DFT code and VASP agreed within 0.05 eV on a centre and 1 point on a share nine times in ten, but another choice of orbitals often changes a share by 10 to 60% of itself, and typically moves a centre by 0.1 eV, or by 0.3 for an early metal's d and 0.7 for a metal's p."}, "notes": ["Our DFT code projects the states on free atoms' orbitals, made orthogonal by Löwdin's method, and our own script averages over energy, so counts and shares are approximate.", "A shell's centre is the mean energy of the middle 80% of its filled states, over all its element's atoms, and its marks are the means around their 10% and 90% points. Its count includes its share of the bonds, so a formally empty shell has one too.", "What a shell has below the lowest energy that is counted, as in the 2s bands of N, O and F, is left out, so its count can be short.", "Energies are from the valence-band top, and states are counted down to −12 eV, or −17 for Cs 5p. A shell may have gaps between its marks, so its centre is a mean and needn't be a level. Weight in a distant band can pull a mark far out, and the centre too.", "The shares of the highest filled and the lowest empty state are means over any states that are degenerate with them. Those within 0.3 eV can differ, since a flatter band nearby can outweigh that state.", "The rest of the states lies in shells that aren't named, such as most elements' outer s, or in no orbital, as between the atoms. Most metals' empty p shells aren't projected on, so their neighbours' counts and shares take in part of that weight.", "The empty d shell of Cs isn't projected on, so the other atoms' shares take in part of that weight.", "These states are calculated without spin–orbit coupling, which would split Cs 5p.", "The remaining notes are on the crystal's structure and ground state.", "The gap in r²SCAN+rVV10 is typically 20 to 30% too narrow, by our tests."], "structure": {"cell": {"a": 4.842, "b": 7.16, "c": 14.808, "alpha": 99.39, "beta": 94.04, "gamma": 106.13}, "sites": [["Cs", "1a", 0, 0, 0], ["H", "1c", 0, 0.5, 0], ["H", "2i", 0.1421, 0.5597, 0.7381], ["H", "2i", 0.2235, 0.4516, 0.3877], ["H", "2i", 0.3248, 0.5451, 0.8827], ["H", "2i", 0.341, 0.9442, 0.6223], ["H", "2i", 0.5002, 0.5419, 0.2099], ["C", "2i", 0.0305, 0.5763, 0.2867], ["C", "2i", 0.0449, 0.7432, 0.2478], ["C", "2i", 0.2371, 0.5813, 0.3578], ["C", "2i", 0.275, 0.9151, 0.2823], ["C", "2i", 0.3941, 0.6231, 0.0831], ["C", "2i", 0.3907, 0.4186, 0.8495], ["C", "2i", 0.4625, 0.7529, 0.3899], ["C", "2i", 0.4844, 0.9211, 0.3522], ["O", "2i", 0.1469, 0.2485, 0.8211], ["O", "2i", 0.1718, 0.4692, 0.0548], ["O", "2i", 0.4323, 0.7841, 0.0596], ["Cl", "2i", 0.2935, 0.1279, 0.2387], ["Cl", "2i", 0.2793, 0.2395, 0.5212]], "relaxed_in": "r²SCAN+rVV10", "starting_structure": "a measured one from the Crystallography Open Database"}, "values": {"filled_shells": {"Cs 5p": {"electrons_per_atom": 6.0, "centre_eV": -6.16, "lower_mark_eV": -7.0, "upper_mark_eV": -5.0}, "H 1s": {"electrons_per_atom": 0.6, "centre_eV": -6.01, "lower_mark_eV": -9.6, "upper_mark_eV": -3.0}, "C 2p": {"electrons_per_atom": 2.5, "centre_eV": -5.34, "lower_mark_eV": -9.4, "upper_mark_eV": -1.1}, "O 2p": {"electrons_per_atom": 4.5, "centre_eV": -3.88, "lower_mark_eV": -8.1, "upper_mark_eV": -0.9}, "Cl 3p": {"electrons_per_atom": 5.1, "centre_eV": -3.37, "lower_mark_eV": -6.7, "upper_mark_eV": -1.5}}, "shares_within_0.3_eV_of_the_valence_band_top_percent": {"C 2p": 57, "O 2p": 20, "Cl 3p": 19, "H 1s": 2, "the rest": 1}, "shares_within_0.3_eV_of_the_conduction_band_bottom_percent": {"C 2p": 86, "Cl 3p": 3, "O 2p": 1, "H 1s": 1, "the rest": 10}, "shares_of_the_highest_filled_state_percent": {"C 2p": 60, "Cl 3p": 20, "O 2p": 18, "H 1s": 1, "the rest": 1}, "shares_of_the_lowest_empty_state_percent": {"C 2p": 88, "Cl 3p": 2, "O 2p": 1, "the rest": 9}}, "ground_state": {"method": "r²SCAN+rVV10", "program": "our DFT code", "energy_above_hull_meV_per_atom": 271, "magnetic_order": "none"}, "notes_on_the_results": {"notes": ["Cs 5p nowhere holds most of the states, so it has no band of its own."]}, "run_times": {"this_property": ["Our DFT code, r²SCAN+rVV10 single point with density of states (38 atoms, 72 k-points, 384-point k-mesh for the density of states): 1.8 min on 16 vCPUs (AMD EPYC)."]}}